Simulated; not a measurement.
{"material": "amorphous As₃₃S₃₉Se₂₈", "family": "infrared chalcogenide glasses", "design": {"base": "Se", "second": "As", "second_percent": 33, "third": "S", "third_percent": 39, "fourth": null, "fourth_percent": 0}, "nominal_atomic_percent": {"As": 33.0, "S": 39.0, "Se": 28.0}, "method": "One cell of this glass, which learned potentials quenched from the melt and DFT then relaxed. One cell's values scatter about the glass's. The melts were cooled under a load, which was chosen to bring six trial glasses near their measured densities. So fast a quench leaves more disorder than a real glass has, and the composition may really crystallise or unmix. VASP then calculated the cells in r²SCAN+rVV10 at one k-point, without spin. A cell counts as relaxed if no force is over 0.15 eV/Å. A learned potential proposes how the ions follow a strain or a field, and directions in which it slides are pinned. That can leave one cell's modulus a fifth too high. The moduli are Voigt's averages, an upper bound. Neighbours are counted within 0.4 Å of the sum of their covalent radii but not across four-membered rings, and their means are over the atoms. The mean bond length averages each kind of bond's median. The formation energy is from the elements' crystals and molecules, whose runs had their own cutoff and k-meshes, with no correction. The electrons' responses are plain r²SCAN's. The spectrum is of independent electrons on a finer mesh, with the empty bands raised by HSE06's shift. Tauc's line is fitted where α is 100,000 to 400,000 per cm. The index is at 1550 nm, from that spectrum alone. The index leaves out the defects' absorption, below the Tauc gap or under 0.25 eV in r²SCAN. A nearly gapless cell's index can be a fifth from the others'.", "check_against_measurements": {"summary": "Against measurements on chalcogenide films and glasses, this method's mean error, and its root-mean-square error in a change, were: density 3% low and 4% (32 cases, and 1 with no value); Young's modulus 14% low and 20% (32 cases); index 7% high and 11% (18 cases); dielectric constant κ 4% high and 24% (8 cases, and 2 with no value); Tauc gap 22% low and 29% (27 cases). Over amorphous materials of all sorts, they were 1% high and 2% for 50 bond lengths, and 1% high and 13% for 53 coordination numbers. Between like materials the Tauc gap did no better than predicting no change. There were too few cases to judge dielectric constant κ. No formation energy or thermal conductivity was compared.", "properties": {"density": {"bar": "met", "least_change_taken_as_resolved": "10%"}, "Young's modulus": {"bar": "missed, with an error in a change of 20%, against a bar of 13% and 44% for predicting no change", "least_change_taken_as_resolved": "22%"}, "refractive index": {"bar": "missed, with an error in a change of 11%, against a bar of 3.5% and 22% for predicting no change", "least_change_taken_as_resolved": "13%"}, "mean bond length": {"bar": "missed, with an error in a change of 2.7% among films, against a bar of 2% and 22% for predicting no change", "least_change_taken_as_resolved": "4%"}, "mean coordination number": {"bar": "missed, with an error in a change of 13% (15% among films), against a bar of 10% and 69% for predicting no change", "least_change_taken_as_resolved": "17%"}}, "failed": {"Tauc gap, between like materials": "an error in a change of 29%, against a bar of 9% and 24% for predicting no change"}}, "atoms_in_the_cell": {"As": 34, "S": 40, "Se": 29}, "density_g_per_cm3": 3.596, "youngs_modulus_gpa": 12.921, "mean_coordination": 2.33, "mean_bond_length_angstrom": 2.32, "formation_energy_ev_per_atom": -0.022, "refractive_index": 2.573, "tauc_gap_ev": 1.862, "bulk_modulus_gpa": 12.407, "shear_modulus_gpa": 4.871, "hse06_gap_between_levels_at_gamma_ev": 0.319, "failures": ["It gave no response to a field. Its gap in r²SCAN is under 0.25 eV, which is too narrow for a finite field."], "structure_from_the_learned_potential": {"cubic_cell_side_angstrom": 14.079, "positions_angstrom": {"As": [[11.984, 8.385, 7.172], [13.254, 1.319, 13.803], [3.428, 12.662, 13.01], [5.96, 2.247, 10.51], [11.402, 3.143, 5.966], [2.066, 3.55, 4.028], [6.643, 7.331, 2.967], [4.224, 12.262, 8.861], [6.494, 8.588, 5.979], [0.027, 3.26, 9.385], [2.193, 9.248, 0.266], [1.648, 0.414, 3.433], [11.51, 13.654, 2.369], [2.85, 2.612, 10.911], [2.153, 0.53, 8.267], [6.331, 11.739, 13.692], [12.537, 7.89, 11.708], [6.426, 10.063, 10.586], [9.146, 13.568, 10.169], [5.868, 0.783, 3.505], [11.458, 6.206, 0.661], [1.055, 9.432, 9.616], [7.614, 12.067, 2.881], [4.771, 6.654, 10.329], [2.74, 12.414, 5.677], [10.475, 10.23, 3.984], [13.595, 11.051, 5.472], [13.1, 11.53, 10.98], [0.876, 6.425, 1.489], [3.795, 5.773, 6.961], [8.324, 5.247, 5.337], [12.169, 7.132, 3.836], [9.866, 0.386, 13.763], [7.94, 5.606, 14.05]], "S": [[11.66, 0.6, 12.38], [7.726, 8.976, 4.103], [13.886, 7.578, 9.886], [10.318, 12.505, 0.76], [0.595, 0.554, 12.165], [3.102, 1.664, 4.767], [5.458, 13.653, 12.745], [11.744, 1.764, 7.761], [4.385, 7.544, 8.278], [12.581, 10.931, 3.431], [7.88, 2.495, 11.682], [3.372, 8.783, 2.136], [4.34, 0.17, 7.728], [4.496, 10.62, 12.975], [3.191, 0.427, 1.718], [7.223, 11.632, 7.667], [7.756, 4.317, 1.875], [7.629, 0.137, 2.166], [4.531, 4.795, 1.462], [12.446, 4.651, 8.817], [9.409, 12.217, 4.3], [2.288, 13.02, 9.87], [10.866, 1.411, 4.716], [13.908, 8.87, 6.085], [8.051, 10.313, 8.956], [4.656, 3.437, 11.965], [3.398, 10.9, 7.25], [1.533, 10.988, 4.413], [0.394, 2.313, 3.149], [3.342, 12.506, 1.254], [10.731, 6.944, 10.687], [0.866, 10.324, 11.697], [7.788, 10.875, 12.209], [0.987, 13.492, 6.656], [4.916, 7.606, 4.762], [2.309, 1.484, 12.829], [1.535, 5.901, 7.333], [3.199, 8.093, 11.139], [13.46, 10.839, 8.874], [11.447, 6.574, 5.869]], "Se": [[6.355, 3.964, 8.842], [6.84, 7.731, 11.014], [0.013, 8.637, 1.163], [6.17, 4.014, 5.091], [0.319, 6.123, 3.816], [9.282, 1.939, 10.05], [11.147, 12.97, 9.066], [5.437, 8.504, 1.239], [11.352, 9.981, 11.658], [13.475, 5.018, 0.177], [8.426, 7.694, 0.953], [11.003, 13.998, 6.737], [10.761, 1.731, 1.477], [10.13, 4.624, 13.545], [13.679, 13.512, 1.219], [10.571, 10.202, 6.391], [1.042, 3.772, 7.182], [4.092, 3.676, 8.209], [1.381, 4.535, 10.917], [7.594, 13.783, 8.345], [7.766, 6.801, 7.058], [9.267, 3.824, 6.996], [2.7, 7.179, 13.106], [6.949, 1.823, 5.422], [11.264, 4.823, 10.761], [10.925, 5.328, 2.859], [5.924, 12.643, 4.528], [2.676, 3.682, 1.656], [6.053, 3.129, 1.249]]}}, "structure_relaxed_by_dft": {"cubic_cell_side_angstrom": 14.138, "positions_angstrom": {"As": [[11.865, 8.618, 7.278], [13.658, 1.257, 13.771], [3.593, 12.479, 13.059], [6.103, 2.568, 10.611], [11.369, 3.07, 6.182], [2.134, 3.41, 4.099], [7.065, 7.747, 3.151], [4.28, 11.774, 8.282], [6.198, 8.458, 6.139], [14.123, 2.935, 9.53], [2.47, 9.177, 0.367], [1.854, 0.31, 3.32], [11.821, 13.719, 2.311], [2.959, 2.526, 10.929], [2.264, 0.101, 8.151], [6.631, 11.761, 13.544], [12.577, 7.931, 11.536], [6.333, 10.17, 10.45], [9.086, 13.84, 10.668], [5.923, 1.094, 3.415], [11.668, 6.238, 0.913], [0.859, 9.776, 9.611], [7.61, 12.445, 2.734], [4.559, 6.747, 10.442], [2.5, 12.241, 5.326], [10.088, 10.364, 3.913], [13.291, 11.154, 5.165], [12.822, 11.57, 11.178], [1.043, 6.382, 1.742], [3.493, 5.786, 7.027], [8.466, 5.401, 5.519], [12.368, 7.167, 4.107], [10.162, 0.866, 13.921], [8.18, 6.035, 0.034]], "S": [[11.883, 0.902, 12.426], [7.138, 9.662, 4.427], [13.78, 7.843, 9.59], [10.452, 12.903, 0.664], [0.768, 0.304, 12.091], [3.192, 1.541, 4.807], [5.532, 13.56, 12.598], [11.514, 1.618, 7.963], [4.203, 7.505, 8.315], [12.249, 10.633, 3.206], [7.96, 2.824, 11.839], [3.695, 8.685, 2.2], [4.321, 13.83, 7.267], [4.785, 10.506, 13.135], [3.436, 0.381, 1.629], [7.576, 11.981, 7.761], [7.68, 4.883, 2.005], [7.627, 0.444, 2.0], [4.391, 4.981, 1.462], [12.541, 4.435, 9.018], [9.377, 12.509, 4.196], [2.586, 12.545, 9.643], [10.548, 1.414, 4.938], [13.779, 9.161, 6.191], [7.815, 10.108, 8.688], [4.634, 3.496, 12.074], [3.151, 10.568, 6.716], [1.111, 11.025, 4.023], [0.486, 2.15, 3.141], [3.704, 12.518, 1.265], [10.811, 6.761, 10.691], [0.558, 10.343, 11.793], [7.923, 10.868, 11.92], [0.908, 13.315, 6.556], [5.359, 6.975, 4.645], [2.542, 1.12, 12.693], [1.312, 5.637, 7.657], [2.945, 8.132, 11.233], [13.364, 11.273, 9.007], [11.658, 6.614, 6.165]], "Se": [[6.402, 4.393, 8.985], [6.669, 7.831, 10.952], [0.308, 8.64, 1.331], [6.362, 4.108, 5.084], [0.429, 6.094, 4.061], [9.301, 2.097, 10.216], [10.686, 12.902, 9.267], [5.786, 8.463, 1.269], [11.132, 9.849, 11.478], [13.661, 4.985, 0.481], [8.845, 8.097, 0.891], [10.572, 14.074, 6.842], [11.324, 1.895, 1.621], [10.277, 4.731, 13.835], [13.923, 13.428, 1.099], [10.36, 10.28, 6.306], [1.039, 3.482, 7.341], [4.336, 3.708, 8.051], [1.266, 4.21, 11.142], [7.059, 13.465, 9.259], [7.923, 7.039, 7.155], [9.321, 3.955, 7.237], [2.861, 7.131, 13.217], [7.27, 1.972, 5.32], [11.45, 4.699, 11.025], [11.035, 5.416, 3.121], [5.842, 12.971, 4.294], [2.743, 3.575, 1.71], [6.156, 3.615, 1.129]]}}, "run_times": ["melt and quench on a learned NEP in LAMMPS, and an anneal on PET-MAD-S 1.6, 6 runs (97 to 103 atoms): 1,103 to 1,350 s each on 4 vCPUs (AMD EPYC).", "r²SCAN+rVV10 relaxation in VASP, 6 runs (97 to 103 atoms): 967 to 2,750 s each on 16 vCPUs (AMD EPYC, Intel Xeon).", "r²SCAN response to a field in VASP, 2 runs (97 atoms): 1,512 to 1,513 s each on 16 vCPUs (Intel Xeon).", "r²SCAN+rVV10 force constants in VASP, 2 runs (97 atoms): 430 to 826 s each on 16 vCPUs (AMD EPYC, Intel Xeon).", "r²SCAN+rVV10 elastic constants in VASP, 5 runs (97 to 103 atoms): 663 to 1,364 s each on 16 vCPUs (AMD EPYC, Intel Xeon).", "HSE06 levels in VASP, 4 runs (97 to 103 atoms): 187 to 1,607 s each on 16 vCPUs (AMD EPYC, Intel Xeon).", "r²SCAN optical spectrum in VASP, 4 runs (97 to 103 atoms): 372 to 842 s each on 16 vCPUs (AMD EPYC, Intel Xeon).", "r²SCAN response to a field in VASP, with no result, 2 runs: 74 to 167 s each on 16 vCPUs (AMD EPYC, Intel Xeon).", "r²SCAN+rVV10 elastic constants in VASP, with no result: 416 s on 16 vCPUs (AMD EPYC)."]}